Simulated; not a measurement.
{"material": "amorphous Ge₀.₉Zn₀.₁O₁.₉ on GaN", "family": "amorphous insulators on GaN and silicon carbide", "design": {"channel": "GaN", "host": "Ge", "guest": "Zn", "share": 0.1, "nitrogen": 0}, "what": "one cell of amorphous Ge₀.₉Zn₀.₁O₁.₉", "formula": "Zn4Ge36O76", "method": "Quenched from the melt with the learned potential PET-MAD, which also gave the vibrations, and relaxed with its cell in r²SCAN (our DFT code). The gap with vibrations is from one snapshot, so its difference from the gap at rest is noisy. A gap is at Γ. It passes over one filled level for every 20 anions, and up to as many empty ones that are spread over fewer than ten atoms. The optical permittivity is from r²SCAN in VASP.", "check_against_measurements": {"summary": "Barriers for holes were compared with 18 photoemission values from three groups, mostly of simple oxides on GaN. A change of insulator within one group's values was 0.63 eV off, against 1.03 eV for predicting no change, but among the metal oxides alone it was hardly better than predicting no change. Barriers for electrons failed the same check (1.6 eV off, no better than no change), and oxynitrides, the interface's own dipole and the other properties are unchecked.", "properties": {"barrier for holes": {"bar": "missed, with an error in a change of 0.63 eV, where 0.5 was allowed and predicting no change gives 1.03", "least_change_taken_as_resolved": "0.65 eV"}}, "failed": {"barrier for electrons": "an error in a change of 1.63 eV, against a bar of 0.50 and 1.60 for predicting no change"}}, "known_limit": "Against 12 measured cases on GaN and SiC, ten of this method's conduction edges were within about 0.8 eV, as often high as low. MgO's was about 3 eV too low, and that of an oxide of Al and Ti 1.5 eV too high. So a change in the barrier for electrons between insulators was no better than predicting none.", "caveats": ["By our own rule, a cell is partly crystallised if its cations' strongest Bragg peak is over half a perfect crystal's. Glassy ones have 0.15 to 0.4 of it, and some lie between.", "The hybrid's gaps of these glasses can miss those of real films by about 2 eV either way. Silica's is 9.9 eV against a measured 8.9 (Afanas'ev and Stesmans, 2000), and MgO's barriers on GaN are 2.3 eV for holes and 0.1 for electrons, against a measured 1.2 and 2.8 (Supardan and colleagues, 2019)."], "quench_ps": 14.7, "partly_crystallised": false, "density_g_cm3": 3.586, "optical_permittivity_zz": 2.591, "gap_ev": {"r2scan": 2.998, "hse06": 4.218, "dielectric_dependent_pbe0": 6.389, "dielectric_dependent_pbe0_with_vibrations": 6.195}, "cations": {"Ge": {"anions_around": 4.056, "median_bond_angstrom": 1.754}, "Zn": {"anions_around": 4.0, "median_bond_angstrom": 1.966}}, "largest_force_left_ev_angstrom": 0.037, "structure_from_learned_potential": {"lattice_angstrom": [[12.428, 0.0, 0.0], [0.0, 12.428, 0.0], [0.0, 0.0, 12.428]], "sites_fractional": [["O", 0.776, 0.6524, 0.9567], ["O", 0.7884, 0.3367, 0.6183], ["O", 0.9264, 0.3031, 0.791], ["O", 0.449, 0.4599, 0.4866], ["Ge", 0.4795, 0.5826, 0.5498], ["O", 0.1188, 0.8489, 0.9192], ["O", 0.3533, 0.2891, 0.1442], ["Ge", 0.7648, 0.5514, 0.0525], ["Ge", 0.6357, 0.5547, 0.7474], ["Ge", 0.5697, 0.5593, 0.2294], ["O", 0.9102, 0.6751, 0.5617], ["Ge", 0.6044, 0.3879, 0.9413], ["Ge", 0.9124, 0.2681, 0.0975], ["O", 0.2015, 0.6941, 0.0798], ["Ge", 0.1765, 0.3464, 0.3965], ["O", 0.0754, 0.605, 0.2584], ["Ge", 0.2497, 0.9088, 0.8676], ["Ge", 0.7841, 0.3641, 0.4807], ["Ge", 0.5962, 0.9824, 0.8688], ["Ge", 0.9551, 0.6415, 0.1918], ["O", 0.84, 0.9015, 0.5713], ["O", 0.0992, 0.8153, 0.3401], ["O", 0.1263, 0.4016, 0.8323], ["O", 0.1862, 0.9613, 0.7463], ["Ge", 0.0028, 0.0576, 0.6467], ["Ge", 0.0435, 0.664, 0.5971], ["O", 0.4652, 0.65, 0.2243], ["O", 0.5866, 0.4371, 0.8114], ["O", 0.077, 0.9754, 0.5567], ["O", 0.1515, 0.0326, 0.3295], ["O", 0.2853, 0.8413, 0.5666], ["Ge", 0.2623, 0.0984, 0.3849], ["O", 0.27, 0.4281, 0.3282], ["O", 0.6009, 0.5448, 0.6103], ["O", 0.8766, 0.1243, 0.6198], ["O", 0.984, 0.1978, 0.2039], ["Ge", 0.267, 0.6027, 0.9905], ["Ge", 0.4194, 0.7218, 0.3373], ["O", 0.9637, 0.5482, 0.8834], ["O", 0.7145, 0.7405, 0.6787], ["O", 0.8374, 0.1853, 0.0149], ["O", 0.6173, 0.2483, 0.9497], ["O", 0.9011, 0.7475, 0.7881], ["O", 0.5002, 0.8285, 0.6516], ["O", 0.2603, 0.1098, 0.5243], ["Ge", 0.1068, 0.7941, 0.053], ["O", 0.285, 0.2123, 0.7238], ["O", 0.9971, 0.3391, 0.0113], ["O", 0.3993, 0.6285, 0.9713], ["O", 0.292, 0.879, 0.229], ["O", 0.0758, 0.1786, 0.6516], ["O", 0.2407, 0.2309, 0.3298], ["Zn", 0.8005, 0.98, 0.6961], ["Ge", 0.1599, 0.9121, 0.2577], ["O", 0.477, 0.8494, 0.323], ["O", 0.6525, 0.3354, 0.4405], ["Zn", 0.4356, 0.7646, 0.9266], ["O", 0.9812, 0.7373, 0.0896], ["O", 0.4836, 0.0576, 0.877], ["O", 0.2715, 0.0531, 0.9112], ["O", 0.6604, 0.9428, 0.7452], ["Ge", 0.7289, 0.1674, 0.9284], ["Ge", 0.0348, 0.3065, 0.8793], ["O", 0.333, 0.8754, 0.9778], ["Ge", 0.2059, 0.2084, 0.6094], ["O", 0.8345, 0.4908, 0.4451], ["O", 0.3858, 0.0527, 0.346], ["O", 0.7756, 0.5455, 0.7602], ["O", 0.7307, 0.7156, 0.4632], ["O", 0.7518, 0.1701, 0.787], ["O", 0.7007, 0.032, 0.95], ["O", 0.103, 0.9132, 0.1298], ["O", 0.3326, 0.2716, 0.9271], ["O", 0.4912, 0.6802, 0.4506], ["Ge", 0.9383, 0.2923, 0.302], ["Ge", 0.0869, 0.5357, 0.8171], ["Ge", 0.4126, 0.9509, 0.2492], ["Ge", 0.7782, 0.6093, 0.3875], ["O", 0.1939, 0.3292, 0.5344], ["O", 0.8856, 0.54, 0.1231], ["Ge", 0.5311, 0.3858, 0.4003], ["Ge", 0.2495, 0.182, 0.8584], ["O", 0.6573, 0.551, 0.3395], ["Ge", 0.8033, 0.7698, 0.5724], ["O", 0.8623, 0.6738, 0.294], ["Ge", 0.6041, 0.7977, 0.7448], ["O", 0.0706, 0.5548, 0.6792], ["O", 0.4471, 0.2742, 0.3713], ["O", 0.1186, 0.6346, 0.4824], ["Ge", 0.3725, 0.7731, 0.66], ["Zn", 0.4049, 0.0177, 0.0044], ["O", 0.953, 0.9881, 0.7587], ["Ge", 0.8551, 0.6302, 0.8414], ["O", 0.0474, 0.3687, 0.3521], ["O", 0.3227, 0.8002, 0.7896], ["O", 0.4903, 0.4167, 0.0188], ["O", 0.1105, 0.1891, 0.8835], ["O", 0.3773, 0.6332, 0.6345], ["O", 0.5642, 0.6653, 0.7965], ["O", 0.4695, 0.0078, 0.1397], ["Ge", 0.3587, 0.3674, 0.025], ["O", 0.5658, 0.842, 0.8842], ["O", 0.507, 0.4325, 0.2633], ["O", 0.261, 0.4676, 0.0385], ["Ge", 0.8419, 0.2377, 0.7015], ["Ge", 0.3574, 0.3262, 0.2763], ["Ge", 0.1681, 0.8913, 0.6249], ["O", 0.1857, 0.616, 0.8733], ["O", 0.2859, 0.6799, 0.3484], ["O", 0.8637, 0.2647, 0.4171], ["Zn", 0.0068, 0.8504, 0.8073], ["O", 0.0904, 0.7797, 0.6679], ["O", 0.6461, 0.5879, 0.1182], ["O", 0.7302, 0.4263, 0.9967], ["O", 0.8521, 0.348, 0.2012], ["Ge", 0.1465, 0.6829, 0.3539]]}, "structure_after_r2scan": {"lattice_angstrom": [[12.377, 0.144, -0.132], [0.144, 12.538, 0.27], [-0.132, 0.27, 12.22]], "sites_fractional": [["O", 0.7842, 0.6478, 0.9492], ["O", 0.7745, 0.3371, 0.6231], ["O", 0.9245, 0.2987, 0.7921], ["O", 0.4346, 0.4637, 0.4938], ["Ge", 0.4753, 0.5824, 0.5513], ["O", 0.1255, 0.8462, 0.9164], ["O", 0.3449, 0.2832, 0.1469], ["Ge", 0.7627, 0.5511, 0.0532], ["Ge", 0.64, 0.5469, 0.7485], ["Ge", 0.5731, 0.5827, 0.2232], ["O", 0.9196, 0.6888, 0.5468], ["Ge", 0.6088, 0.3809, 0.949], ["Ge", 0.9085, 0.2584, 0.1002], ["O", 0.2107, 0.6896, 0.0805], ["Ge", 0.1561, 0.3539, 0.3948], ["O", 0.0827, 0.6091, 0.2594], ["Ge", 0.2555, 0.9076, 0.8669], ["Ge", 0.7714, 0.3771, 0.4843], ["Ge", 0.601, 0.9742, 0.8693], ["Ge", 0.9571, 0.6436, 0.1936], ["O", 0.8364, 0.9084, 0.5627], ["O", 0.1115, 0.8158, 0.3493], ["O", 0.1296, 0.3925, 0.8348], ["O", 0.1884, 0.9618, 0.7417], ["Ge", 0.9995, 0.0548, 0.6487], ["Ge", 0.0497, 0.6656, 0.5974], ["O", 0.4838, 0.6919, 0.2164], ["O", 0.5892, 0.4314, 0.8149], ["O", 0.0705, 0.9788, 0.5528], ["O", 0.1419, 0.0318, 0.324], ["O", 0.2899, 0.8522, 0.5611], ["Ge", 0.2473, 0.0995, 0.383], ["O", 0.251, 0.4296, 0.3221], ["O", 0.6003, 0.5417, 0.6103], ["O", 0.8709, 0.125, 0.6231], ["O", 0.9764, 0.1972, 0.2208], ["Ge", 0.2713, 0.5994, 0.9892], ["Ge", 0.4234, 0.7324, 0.3371], ["O", 0.9665, 0.5253, 0.8884], ["O", 0.7316, 0.7451, 0.6865], ["O", 0.8458, 0.169, 0.0173], ["O", 0.6254, 0.2422, 0.964], ["O", 0.9317, 0.718, 0.7773], ["O", 0.5081, 0.8255, 0.6474], ["O", 0.2507, 0.1087, 0.5244], ["Ge", 0.1107, 0.7876, 0.0517], ["O", 0.2824, 0.2111, 0.7233], ["O", 0.9972, 0.3282, 0.0169], ["O", 0.4037, 0.6221, 0.9686], ["O", 0.2926, 0.8939, 0.2206], ["O", 0.0704, 0.1738, 0.6553], ["O", 0.2208, 0.2354, 0.3314], ["Zn", 0.7953, 0.9833, 0.6872], ["Ge", 0.1591, 0.9124, 0.2562], ["O", 0.4618, 0.8645, 0.3511], ["O", 0.6406, 0.3561, 0.4375], ["Zn", 0.4437, 0.7592, 0.9309], ["O", 0.9851, 0.7275, 0.0779], ["O", 0.4876, 0.0503, 0.8747], ["O", 0.2751, 0.0481, 0.9115], ["O", 0.662, 0.9404, 0.744], ["Ge", 0.7309, 0.1556, 0.9347], ["Ge", 0.0342, 0.3022, 0.8831], ["O", 0.3425, 0.8699, 0.9792], ["Ge", 0.1981, 0.2057, 0.6098], ["O", 0.8318, 0.5002, 0.4581], ["O", 0.3734, 0.0717, 0.3358], ["O", 0.7809, 0.5366, 0.7557], ["O", 0.7295, 0.724, 0.4619], ["O", 0.7484, 0.167, 0.7913], ["O", 0.7041, 0.0206, 0.9555], ["O", 0.0954, 0.9021, 0.1293], ["O", 0.3363, 0.2643, 0.9283], ["O", 0.5015, 0.6709, 0.443], ["Ge", 0.92, 0.2963, 0.3043], ["Ge", 0.0893, 0.5273, 0.82], ["Ge", 0.4109, 0.9625, 0.2556], ["Ge", 0.7855, 0.6218, 0.389], ["O", 0.1787, 0.3285, 0.534], ["O", 0.878, 0.5429, 0.1398], ["Ge", 0.5145, 0.4038, 0.3961], ["Ge", 0.2498, 0.1793, 0.8607], ["O", 0.6769, 0.5665, 0.3203], ["Ge", 0.8072, 0.7766, 0.5683], ["O", 0.8763, 0.6867, 0.3004], ["Ge", 0.6129, 0.7929, 0.7458], ["O", 0.0702, 0.5508, 0.6795], ["O", 0.4398, 0.2897, 0.3672], ["O", 0.1304, 0.6306, 0.4872], ["Ge", 0.3778, 0.7788, 0.658], ["Zn", 0.4116, 0.0103, 0.006], ["O", 0.9509, 0.9771, 0.7582], ["Ge", 0.8632, 0.6151, 0.8374], ["O", 0.0264, 0.3785, 0.3483], ["O", 0.3306, 0.8022, 0.789], ["O", 0.4918, 0.4045, 0.0226], ["O", 0.112, 0.1846, 0.8903], ["O", 0.3764, 0.6413, 0.6319], ["O", 0.5746, 0.6601, 0.7959], ["O", 0.4779, 0.0083, 0.1447], ["Ge", 0.3595, 0.3604, 0.0235], ["O", 0.5744, 0.8337, 0.886], ["O", 0.499, 0.4686, 0.2644], ["O", 0.2638, 0.4633, 0.0357], ["Ge", 0.8366, 0.2362, 0.7048], ["Ge", 0.3332, 0.3216, 0.2777], ["Ge", 0.1697, 0.895, 0.6195], ["O", 0.1835, 0.6128, 0.8723], ["O", 0.295, 0.6767, 0.3405], ["O", 0.8478, 0.2756, 0.4224], ["Zn", 0.0111, 0.8383, 0.8017], ["O", 0.1012, 0.7788, 0.6632], ["O", 0.6361, 0.5924, 0.0984], ["O", 0.7333, 0.426, 0.0009], ["O", 0.8362, 0.3416, 0.1907], ["Ge", 0.1555, 0.6815, 0.3561]]}, "run_times": ["r²SCAN and HSE06 on the channel's crystal in our DFT code (4 atoms): 11 s on 16 vCPUs (Intel Xeon).", "melt, quench and vibrations of the glass with PET-MAD, 6 runs (116 atoms): 1,964 to 2,611 s each on 4 vCPUs (AMD EPYC).", "r²SCAN relaxation of the glass in our DFT code, 6 runs (116 atoms): 251 to 923 s each on 16 vCPUs (Intel Xeon).", "levels of the glass in our DFT code, once with HSE06 and twice with dielectric-dependent PBE0, 6 runs (116 atoms): 713 to 1,367 s each on 16 vCPUs (Intel Xeon).", "melt and quench of the insulator on the channel with PET-MAD, 10 runs (296 atoms): 605 to 1,710 s each on 16 vCPUs (AMD EPYC, Intel Xeon).", "r²SCAN relaxation of the stack in our DFT code, 10 runs (386 atoms): 270 to 1,514 s each on 16 vCPUs (Intel Xeon)."]}